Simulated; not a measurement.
{"formula": "MoSbOF9", "space_group": "P2_1/c", "property": "band gap under pressure", "method": {"name": "r²SCAN+rVV10, from cells of slightly less and more volume with the shape and atoms relaxed, at 0 K", "program": "dft", "known_error": "In our tests of r²SCAN on nine mostly stiff crystals without moments, the gap's dE/d ln V was on average 1.0 eV from the measured one and its dE/dP 7 meV per GPa, though a soft crystal's error per GPa can be many times that."}, "notes": ["Its molecules, chains or layers are only weakly bound to one another, so the modulus, and any slope per GPa, is rough.", "The slopes leave out spin–orbit coupling, which can change them.", "The remaining notes are on the crystal's structure and ground state.", "In a wide-gap oxide of Ti, V, Nb, Ta, Mo or W, the gap in r²SCAN+rVV10 is typically 0 to 15% below the measured edge of absorption, by our tests."], "caution": "Some of these results are doubtful; see the notes after them.", "values": {"gap_slope_with_pressure_meV_per_GPa": 46.1, "gap_slope_with_log_volume_eV": -0.83, "least_direct_gap_slope_with_log_volume_eV": -0.84, "hydrostatic_bulk_modulus_GPa": 18.0}, "structure": {"cell": {"a": 7.143, "b": 10.259, "c": 11.451, "beta": 126.07}, "sites": [["Mo", "4e", 0.0021, 0.1828, 0.1536], ["Sb", "4e", 0.4014, 0.0181, 0.6844], ["O", "4e", 0.2589, 0.7467, 0.4417], ["F", "4e", 0.0498, 0.5199, 0.3125], ["F", "4e", 0.0346, 0.1377, 0.0123], ["F", "4e", 0.1308, 0.2531, 0.3311], ["F", "4e", 0.1662, 0.1502, 0.6461], ["F", "4e", 0.1869, 0.6109, 0.145], ["F", "4e", 0.2806, 0.0227, 0.489], ["F", "4e", 0.3763, 0.1128, 0.2815], ["F", "4e", 0.3963, 0.6541, 0.7766], ["F", "4e", 0.4835, 0.5154, 0.6207]], "relaxed_in": "r²SCAN+rVV10", "starting_structure": "a measured one from the Crystallography Open Database"}, "ground_state": {"method": "r²SCAN+rVV10", "program": "dft", "energy_above_hull_meV_per_atom": 0, "band_gap_eV": 4.15, "band_gap_with_spin_orbit_eV": 4.14, "magnetic_order": "none"}, "notes_on_the_results": {"notes": ["With 2% less and more volume (steps of 0.02 in ln V), and the shape and atoms relaxed, the pressure changes by +0.39 and −0.32 GPa, which is a bulk modulus of 18.0 GPa. Each 1% of volume changes a by 0.28%, b by 0.26% and c by 0.42%, and the angles too.", "The r²SCAN+rVV10 gap changes by +16 meV when squeezed and by −17 meV when stretched, so dE/d ln V is −0.83 eV and dE/dP is 46.1 meV per GPa.", "The gap stays direct, so the least direct gap has nearly the same slope.", "Its elastic constants didn't settle whether the structure is mechanically stable, and these results are for it with its symmetry kept.", "A slope of under 1 eV in the volume is within the method's error, so even its sign is unsure.", "The remaining notes are on the crystal's structure and ground state.", "Its volume ends 9% smaller than in the measured structure from which it began. The calculation leaves out thermal and zero-point expansion."]}, "run_times": {"this_property": ["r²SCAN+rVV10 relaxation in a fixed cell, 7 runs (48 atoms, 72 k-points): from 43 s (1 step) to 4.3 min (7 steps) on 16 vCPUs (AMD EPYC), summing to 13 min.", "r²SCAN+rVV10 single point with band energies, 3 runs (48 atoms, 16 k-points): from 34 s (bands at 56 k-points) to 36 s (bands at 57 k-points) on 16 vCPUs (AMD EPYC), summing to 1.8 min.", "Together these used 3.9 vCPU-hours."]}}